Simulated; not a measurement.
{"formula": "Ca2Cu2Ga", "space_group": "Immm", "property": "surface energy and work function", "of": {"face": "(0 0 1)", "termination": "Ca, with Cu2Ga at 1.74 Å beneath it as cut"}, "method": {"name": "r²SCAN on a slab", "program": "dft", "known_error": "In our r²SCAN tests, work functions were 0.2 eV too low on average and up to 0.7 (37 faces of 16 crystals), and five elements' mean surface energies within 21% of measurement; compounds' are untested."}, "notes": ["The surface stress is rough: in our test on one face of a metal, it went from 0.8 to 1.9 N/m with the mesh and the thickness.", "The cut breaks 17.5 Ca–Ca (3.57 Å), 17.5 Ca–Cu (3.06 Å) and 17.5 Ca–Ga (3.47 Å) bonds per nm², for the two new faces together.", "The slab is bare and stoichiometric. A learned potential (PET-OMat) chose its cut and starting positions, from which r²SCAN relaxed it. A reconstruction may have been missed, and no other thickness was tried."], "values": {"surface_energy_J_per_m2": 0.75, "work_function_eV": 2.13, "tensile_surface_stress_averaged_over_directions_N_per_m": 1.2, "outer_atoms_move_out_from_slab_middle_A": {"Ca": -0.11}}, "structure": {"cell": {"a": 4.264, "b": 5.358, "c": 8.969}, "sites": [["Ca", "4i", 0, 0, 0.3058], ["Cu", "4g", 0, 0.2529, 0], ["Ga", "2b", 0, 0.5, 0.5]], "relaxed_in": "r²SCAN", "starting_structure": "a calculated one from the Materials Project", "slab": {"atoms": 15, "thickness_A": 13.5, "surface_cell": {"a": 4.26, "b": 5.36, "gamma": 90.0}}}, "ground_state": {"method": "r²SCAN", "program": "dft", "energy_above_hull_meV_per_atom": 0, "magnetic_order": "none"}, "run_times": {"this_property": ["The learned potential PET-OMat, first guess at the structure, which DFT may not use (5 atoms): 10 s on 4 vCPUs (AMD EPYC).", "The learned potential PET-OMat, screening and relaxations of candidate slabs, 3 runs (at most 112 atoms): from 21 s (1 face) to 76 s (13 faces) on 16 vCPUs (Intel Xeon), summing to 2.1 min.", "r²SCAN relaxation in a fixed cell, 4 runs (cell with vacuum): from 17 s (15 atoms, 63 k-points, 4 steps) to 60 s (40 atoms, 28 k-points, 5 steps) on 16 vCPUs (AMD EPYC), summing to 2.3 min.", "r²SCAN single point, 6 runs: from 22 s (15 atoms, 143 k-points, cell with vacuum) to 67 s (40 atoms, 66 k-points, cell with vacuum) on 16 vCPUs, summing to 3.8 min.", "r²SCAN single point, 2 runs (5 atoms): 37 s (2,057 k-points) and 69 s (2,145 k-points) on 4 vCPUs (AMD EPYC).", "Together these used 2.3 vCPU-hours.", "These runs were for 4 cuts of its faces together."]}}